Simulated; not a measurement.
{"formula": "K2UAs2O9", "space_group": "Pmmn", "property": "electric field gradients and quadrupole couplings", "method": {"name": "r²SCAN", "program": "dft", "known_error": "In our tests on 74 crystals, 83 quadrupole couplings of various elements lay typically 10% from the measured ones, and within 25% four times in five, though small ones can be far off."}, "notes": ["The gradients are for atoms at rest. Vzz is the tensor's principal value of largest size. A coupling is the size of eQVzz/h, for the isotope's tabulated quadrupole moment Q (Stone, IAEA, INDC(NDS)-0833, 2021). A site's number counts its element's sites in the structure's order. The gradients are calculated with harder PAW data than usual, which can change the gradients at elements other than U by about a tenth.", "Spin–orbit coupling is left out, which can move the gradients at and beside U. In our tests it moved some heavy elements' by next to nothing, and Bi's in Bi₂Se₃ by over half.", "The remaining notes are on the crystal's structure and ground state.", "Where empty 5f levels set the gap, that in r²SCAN can be far narrower than a hybrid functional's, and we haven't tested it against measurement.", "With spin–orbit coupling a gap in r²SCAN is usually too narrow, so it needn't be nearer the real one than the gap without."], "caution": "Some of these results are doubtful; see the notes after them.", "values": {"sites": {"K1": {"Vzz_1e21_V_per_m2": 1.61, "asymmetry": 0.48, "isotope": "39K", "quadrupole_coupling_size_MHz": 2.34, "highest_NQR_line_MHz": 1.22}, "K2": {"Vzz_1e21_V_per_m2": -1.8, "asymmetry": 0.12, "isotope": "39K", "quadrupole_coupling_size_MHz": 2.63, "highest_NQR_line_MHz": 1.32}, "U": {"Vzz_1e21_V_per_m2": 97.0, "asymmetry": 0.08, "Vzz_axis": "towards a neighbouring O"}, "As1": {"Vzz_1e21_V_per_m2": 13.5, "asymmetry": 0.88, "isotope": "75As", "quadrupole_coupling_size_MHz": 102, "highest_NQR_line_MHz": 57.1}, "As2": {"Vzz_1e21_V_per_m2": 14.1, "asymmetry": 0.79, "isotope": "75As", "quadrupole_coupling_size_MHz": 106, "highest_NQR_line_MHz": 58.1}, "O1": {"Vzz_1e21_V_per_m2": 13.8, "asymmetry": 0.54, "isotope": "17O", "quadrupole_coupling_size_MHz": 8.53, "highest_NQR_line_MHz": 2.44}, "O2": {"Vzz_1e21_V_per_m2": 13.1, "asymmetry": 0.62, "isotope": "17O", "quadrupole_coupling_size_MHz": 8.08, "highest_NQR_line_MHz": 2.28}, "O3": {"Vzz_1e21_V_per_m2": 14.5, "asymmetry": 0.01, "isotope": "17O", "quadrupole_coupling_size_MHz": 8.99, "highest_NQR_line_MHz": 2.7}, "O4": {"Vzz_1e21_V_per_m2": 14.4, "asymmetry": 0.1, "isotope": "17O", "quadrupole_coupling_size_MHz": 8.92, "highest_NQR_line_MHz": 2.67}, "O5": {"Vzz_1e21_V_per_m2": 12.0, "asymmetry": 0.15, "isotope": "17O", "quadrupole_coupling_size_MHz": 7.44, "highest_NQR_line_MHz": 2.22}, "O6": {"Vzz_1e21_V_per_m2": 0.64, "asymmetry": 0.39, "isotope": "17O", "quadrupole_coupling_size_MHz": 0.396, "highest_NQR_line_MHz": 0.116}, "O7": {"Vzz_1e21_V_per_m2": 11.7, "asymmetry": 0.09, "isotope": "17O", "quadrupole_coupling_size_MHz": 7.22, "highest_NQR_line_MHz": 2.16}}}, "structure": {"origin_choice": 2, "cell": {"a": 12.572, "b": 13.381, "c": 5.586}, "sites": [["K", "4e", 0.25, 0.0836, 0.4924], ["K", "4f", 0.5804, 0.25, 0.4787], ["U", "4c", 0, 0, 0], ["As", "4e", 0.25, 0.631, 0.0358], ["As", "4f", 0.1212, 0.25, 0.0095], ["O", "2a", 0.25, 0.25, 0.1422], ["O", "2b", 0.25, 0.75, 0.1765], ["O", "4e", 0.25, 0.6395, 0.7443], ["O", "4f", 0.1252, 0.25, 0.7168], ["O", "8g", 0.0647, 0.1497, 0.1435], ["O", "8g", 0.0731, 0.0181, 0.7284], ["O", "8g", 0.1418, 0.5799, 0.168]], "relaxed_in": "r²SCAN", "starting_structure": "a calculated one from the Materials Project"}, "ground_state": {"method": "r²SCAN", "program": "dft", "energy_above_hull_meV_per_atom": 0, "magnetic_order": "none"}, "notes_on_the_results": {"notes": ["Among the atoms of U, Vzz lies along 4 different directions.", "Where the asymmetry is near 1, Vzz's sign and axis say little.", "The remaining notes are on the crystal's structure and ground state.", "The ground state's band edges weren't searched for again with spin–orbit coupling, so its gap with that may be too wide."]}, "run_times": {"this_property": ["r²SCAN single point with electric field gradients (56 atoms, 40 k-points, 800 eV cutoff): 1.9 min on 16 vCPUs (AMD EPYC)."]}}